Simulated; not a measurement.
{"formula": "Ga3AlP4", "space_group": "P-43m", "property": "a dopant's or impurity's charge states, levels and formation energy", "of": {"defect": "Ti on Al's site"}, "series": ["Guests on Al's site in Ga3AlP4 (P-43m)", "Ti on Al's site in different crystals"], "results": {"r²SCAN": {"method": {"name": "r²SCAN supercell at one k-point, searched from several starting structures in PBEsol, corrected for its size, and set against HSE06's band edges, with the energies of the states that are stable or nearly so from a larger supercell of 96 atoms", "program": "VASP 6.6.1 for the supercells and the alignment of the band edges, and our DFT code for the host's permittivities, gap in HSE06 and competing phases, with our own scripts for the search, the relaxations and the size correction", "known_error": "As it's run here, against 45 measured levels of 3d metals on a site (19 in Si or Ge), this method was 0.21 eV off on average, or 17% of the gap (101% at worst), and mostly too high, where guessing mid-gap is 24% off. Any that it didn't find in the gap (8) count as at its edge. That missed our pass mark, since it often mistook the change from one guest to another. As it's run here, 30 levels of 3d metals were 0.19 eV from measured ones on average, or 22% of their mean depth, and mostly too high. Any that it didn't find in the gap (1) count as at its edge. The tests of the method as it's run here weren't blind: the calculation, and our rules for which values count, were refined after results on those cases had been seen, though nothing was fitted to them. With earlier builds and no larger supercell, a blind test passed our mark on 28 levels of Ti to Cu, nearly all in tetrahedral semiconductors, whose depths were 0.18 eV from measured ones on average (21% of the mean depth), though both in gaps of over 3.5 eV were 0.8 eV too high. Formation energies were checked only for 8 interstitial 3d metals in Si, and were 0.43 eV (16%) from measured ones on average, and mostly too low.", "formation_energies": "They are VASP's, all lowered by 0.05 eV, which is our DFT code's difference from it on single points at a charge of 0, each with its own elements. That is because VASP's PAW files here are lighter."}, "values": {"host_band_gap_in_HSE06_eV": 2.29, "stable_charges": [1, 0, -1], "transition_levels": [{"charges": "+1/0", "above_valence_band_eV": 0.99, "below_conduction_band_eV": 1.3}, {"charges": "0/-1", "above_valence_band_eV": 1.66, "below_conduction_band_eV": 0.63}], "formation_energy_with_fermi_level_at_valence_band_top_eV": {"+1": 1.1, "0": 2.08, "-1": 3.75, "-2": 6.55}, "formation_energy_with_fermi_level_in_mid_gap_eV": 2.08, "growth_for_these_energies": {"favours_the_defect": "most", "chemical_potentials_from_elements_at_0_K_eV": {"Ti": -1.6, "Al": -0.45}, "in_equilibrium_with": ["solid AlP from the Materials Project", "solid TiP from the Materials Project"]}, "unpaired_electrons": {"+1": 0, "0": 1, "-1": 2}}, "bader_charges": {"method": "Bader's partition of r²SCAN's density in our DFT code, on VASP's structures and spins, in units of e. They are usually much smaller than formal charges.", "by_the_cell's_charge": {"+1": {"guest": 1.65, "atom_that_it_replaces": 2.21, "nearest_neighbours": [{"element": "P", "count": 4, "mean_charge": -1.04, "in_the_perfect_crystal": -1.24}]}, "0": {"guest": 1.53, "atom_that_it_replaces": 2.21, "nearest_neighbours": [{"element": "P", "count": 4, "mean_charge": -1.07, "in_the_perfect_crystal": -1.24}]}, "−1": {"guest": 1.36, "atom_that_it_replaces": 2.21, "nearest_neighbours": [{"element": "P", "count": 4, "mean_charge": -1.09, "in_the_perfect_crystal": -1.24}]}}}, "second_code": {"method": "Our DFT code repeated the stable states in r²SCAN as single points on VASP's structures and spins, with its own PAW files and its own energies of the elements. It then searched each for a lower electronic state, with the spin free and the atoms held. The structures, the band edges, any change in a larger supercell and any hydrogen-like estimate are taken from the first calculation, so those aren't checked.", "levels_above_valence_band": {"(+1/0)": {"VASP_eV": 0.99, "dft_eV": 0.96, "difference_as_percent_of_the_gap": -1.0}, "(0/−1)": {"VASP_eV": 1.66, "dft_eV": 1.66, "difference_as_percent_of_the_gap": -0.3}}, "formation_energy_from_the_elements_in_mid_gap": {"VASP_eV": 0.99, "dft_eV": 0.93, "difference_as_percent": -5.5}, "search_by_charge": {"+1": "It found no state more than 0.05 eV lower.", "0": "It found no state more than 0.05 eV lower.", "−1": "It found no state more than 0.05 eV lower."}}, "g0w0": {"method": "Our DFT code ran G₀W₀ from r²SCAN, without spin–orbit coupling, on the host's own cell, with a k-mesh of 3×3×3, and on the defect's closed shells, with the supercell's 48 sites and one k-point. A closed shell's quasiparticle gives the level with the atoms held, and our own code corrects that for the cell's size, taking its charge as a point. VASP's energy of the relaxation that follows is added where an electron leaves, and subtracted where one arrives. A level that takes several electrons at once is the mean of its steps. These levels weren't converged in the cell's size or checked against measurements, and a d or f level can depend strongly on the functional from which G₀W₀ starts.", "host's_gap_eV": 2.5, "levels": {"(+1/0)": {"r²SCAN's_level_as_percent_of_HSE06's_gap": 43, "G₀W₀'s_level_above_its_valence_band_eV": 1.22, "as_percent_of_its_gap": 49, "steps": [{"from_charge": 1, "to_charge": 0, "G₀W₀'s_level_with_the_atoms_held_eV": 1.29, "r²SCAN's_relaxation_energy_eV": 0.13, "change_in_a_larger_supercell_eV": 0.06}]}}}}, "HSE06": {"method": {"name": "HSE06 supercell at one k-point, with the atoms relaxed from where r²SCAN left them after a search in PBEsol, and corrected for its size, with r²SCAN's changes of energy in a larger supercell of 96 atoms", "program": "Our DFT code, after the semilocal runs in VASP 6.6.1, with our own scripts for the search, the relaxations and the size correction", "known_error": "As it's run here, against 45 measured levels of 3d metals on a site (19 in Si or Ge), this method was 0.18 eV off on average, or 16% of the gap (101% at worst), where guessing mid-gap is 24% off. Any that it didn't find in the gap (7) count as at its edge. That missed our pass mark, since it often mistook the change from one guest to another. As it's run here, 30 levels of 3d metals were 0.18 eV from measured ones on average, or 21% of their mean depth. Any that it didn't find in the gap (5) count as at its edge. The tests of the method as it's run here weren't blind: the calculation, and our rules for which values count, were refined after results on those cases had been seen, though nothing was fitted to them."}, "values": {"host_band_gap_eV": 2.29, "stable_charges": [1, 0, -1], "transition_levels": [{"charges": "+1/0", "above_valence_band_eV": 0.71, "below_conduction_band_eV": 1.57}, {"charges": "0/-1", "above_valence_band_eV": 1.66, "below_conduction_band_eV": 0.63}], "capture_of_a_carrier": {"charge_before": 1, "captures": "electron", "zero_phonon_line_eV": 1.57, "relaxation_energy_eV": 0.15, "mean_phonon_energy_meV": 40, "huang_rhys_factor": 3.9, "classical_barrier_to_nonradiative_capture_eV": 3.26, "emission_peak_if_radiative_eV": 1.42, "emission_width_at_300_K_eV": 0.23}}}, "DD-RSH-CAM": {"method": {"name": "DD-RSH-CAM supercell at one k-point, with the atoms relaxed from where r²SCAN left them after a search in PBEsol, and corrected for its size, with r²SCAN's changes of energy in a larger supercell of 96 atoms", "program": "Our DFT code, after the semilocal runs in VASP 6.6.1, with our own scripts for the search, the relaxations and the size correction", "known_error": "As it's run here, against 42 measured levels of 3d metals on a site (19 in Si or Ge), this method was 0.23 eV off on average, or 19% of the gap (89% at worst), where guessing mid-gap is 24% off. Any that it didn't find in the gap (7) count as at its edge. That missed our pass mark, since it often mistook the change from one guest to another. It gave no value for 3 more. As it's run here, 27 levels of 3d metals were 0.44 eV from measured ones on average, or 51% of their mean depth. We count that as a miss. Any that it didn't find in the gap (7) count as at its edge. It gave no value for 3 more, which may be the harder ones. The tests of the method as it's run here weren't blind: the calculation, and our rules for which values count, were refined after results on those cases had been seen, though nothing was fitted to them."}, "values": {"host_band_gap_eV": 2.37, "stable_charges": [1, 0, -1], "transition_levels": [{"charges": "+1/0", "above_valence_band_eV": 0.65, "below_conduction_band_eV": 1.72}, {"charges": "0/-1", "above_valence_band_eV": 1.7, "below_conduction_band_eV": 0.67}], "capture_of_a_carrier": {"charge_before": -1, "captures": "hole", "zero_phonon_line_eV": 1.7, "relaxation_energy_eV": 0.13, "mean_phonon_energy_meV": 36, "huang_rhys_factor": 3.5, "classical_barrier_to_nonradiative_capture_eV": 4.82, "emission_peak_if_radiative_eV": 1.57, "emission_width_at_300_K_eV": 0.21}}}}, "formation_energy_from_the_elements_in_mid_gap": {"about": "The guest comes from its element at 0 K, and any atom that it replaces returns to its own, so no compound limits their chemical potentials. The Fermi level is in the middle of HSE06's gap, and each method has its own lowest charge there. The elements have r²SCAN's structures and magnetic orders in each method, but for weak moments and moves worth under 0.05 eV, and any change that r²SCAN found in a larger supercell is added in each. Unless it's noted otherwise, the r²SCAN and rev-vdW-DF2 values are VASP's, shifted by our DFT code's difference from it on single points in r²SCAN. The HSE06 value comes from the same code and supercells as its levels, with no dispersion forces. The rev-vdW-DF2 value comes from single points in VASP on r²SCAN's structures and spins, at each charge within 0.5 eV of the lowest in r²SCAN. HSE06's and rev-vdW-DF2's formation energies haven't been checked against measurements. HSE06's value rests on elemental Ti, and a hybrid is poorly suited to a metal with partly filled d bands.", "r²SCAN": {"program": "VASP, shifted towards our DFT code", "charge": 0, "energy_eV": 0.93}, "HSE06": {"program": "our DFT code", "charge": 0, "energy_eV": 0.74, "by_charge_with_fermi_level_at_valence_band_top_eV": {"+1": 0.03, "0": 0.74, "−1": 2.4}}, "rev-vdW-DF2": {"program": "VASP, shifted towards our DFT code", "charge": 0, "energy_eV": 1.2}, "agreement": {"on_the_sign": "they agree", "spread_eV": 0.46, "spread_as_percent_of_the_mean_size": 48}}, "explaining_quantities": {"about": "These are for the first supercell, and the charges that came out stable, except those whose energy is only an estimate. Each functional relaxes from the last one's structure, and stops once it's predicted to gain under 8 meV more (16 in r²SCAN, after its first step), so distances may be a few hundredths of an Å off its own minimum, or still the last one's. One k-point can split bonds that should be equal, by as much as 6% for a soft centre in a narrow gap, and so a splitting of that size doesn't show a real distortion. A guest's move off its site may be false too. Orbitals are Kohn–Sham ones at the supercell's one k-point, which misses the band edges, and count from that functional's own valence-band top with no correction for the cell's charge, so they aren't transition levels. The nearest atoms needn't all be bonded.", "host_band_edges_on_r²SCAN's_structure_with_the_mean_potentials_aligned": {"r²SCAN": {"valence_band_top_eV": 0.0, "conduction_band_bottom_eV": 1.89}, "HSE06": {"valence_band_top_eV": -0.26, "conduction_band_bottom_eV": 2.03}}, "host_static_permittivity_in_r²SCAN_principal_values": [10.9, 10.9, 10.9], "r²SCAN": {"moments_and_shares": "within VASP's atomic spheres", "nearest_atoms_of_the_replaced_atom_Å": {"P": [2.36, 2.36, 2.36, 2.36]}, "by_charge": {"+1": {"no_atom_moved_in_this_functional": true, "nearest_atoms_Å": {"P": [2.38, 2.39, 2.38, 2.39]}, "guest_off_its_site_Å": 0.02, "largest_move_of_a_host_atom_Å": 0.04, "the_cell's_moment_μB": 0, "highest_filled_orbital": {"eV": -0.71, "percent_on_the_guest": 3}, "lowest_empty_orbital": {"eV": 0.96, "percent_on_the_guest": 81}}, "0": {"nearest_atoms_Å": {"P": [2.43, 2.43, 2.43, 2.43]}, "guest_off_its_site_Å": 0.01, "largest_move_of_a_host_atom_Å": 0.08, "the_cell's_moment_μB": 1, "moment_on_the_guest_μB": 0.81, "highest_filled_orbital": {"eV": 0.76, "percent_on_the_guest": 83}, "lowest_empty_orbital": {"eV": 1.33, "percent_on_the_guest": 82}}, "-1": {"nearest_atoms_Å": {"P": [2.44, 2.44, 2.44, 2.44]}, "guest_off_its_site_Å": 0.0, "largest_move_of_a_host_atom_Å": 0.08, "the_cell's_moment_μB": 2, "moment_on_the_guest_μB": 1.35, "highest_filled_orbital": {"eV": 1.39, "percent_on_the_guest": 82}, "lowest_empty_orbital": {"eV": 2.13, "percent_on_the_guest": 24}}}}, "HSE06": {"moments_and_shares": "Hirshfeld's and Voronoi's, in our DFT code", "nearest_atoms_of_the_replaced_atom_Å": {"P": [2.36, 2.36, 2.36, 2.36]}, "by_charge": {"+1": {"no_atom_moved_in_this_functional": true, "nearest_atoms_Å": {"P": [2.38, 2.39, 2.38, 2.39]}, "guest_off_its_site_Å": 0.02, "largest_move_of_a_host_atom_Å": 0.04, "the_cell's_moment_μB": 0, "highest_filled_orbital": {"eV": -0.75, "percent_on_the_guest": 1}, "lowest_empty_orbital": {"eV": 1.59, "percent_on_the_guest": 60}}, "0": {"no_atom_moved_in_this_functional": true, "nearest_atoms_Å": {"P": [2.43, 2.43, 2.43, 2.43]}, "guest_off_its_site_Å": 0.01, "largest_move_of_a_host_atom_Å": 0.08, "the_cell's_moment_μB": 1, "moment_on_the_guest_μB": 0.88, "highest_filled_orbital": {"eV": 0.06, "percent_on_the_guest": 62}, "lowest_empty_orbital": {"eV": 2.12, "percent_on_the_guest": 56}}, "-1": {"nearest_atoms_Å": {"P": [2.45, 2.45, 2.45, 2.45]}, "guest_off_its_site_Å": 0.01, "largest_move_of_a_host_atom_Å": 0.09, "the_cell's_moment_μB": 2, "moment_on_the_guest_μB": 1.53, "highest_filled_orbital": {"eV": 1.05, "percent_on_the_guest": 68}, "lowest_empty_orbital": {"eV": 2.58, "percent_on_the_guest": 6}}}}, "DD-RSH-CAM": {"moments_and_shares": "Hirshfeld's and Voronoi's, in our DFT code", "nearest_atoms_of_the_replaced_atom_Å": {"P": [2.35, 2.35, 2.35, 2.35]}, "by_charge": {"+1": {"no_atom_moved_in_this_functional": true, "nearest_atoms_Å": {"P": [2.37, 2.38, 2.38, 2.38]}, "guest_off_its_site_Å": 0.02, "largest_move_of_a_host_atom_Å": 0.04, "the_cell's_moment_μB": 0, "highest_filled_orbital": {"eV": -0.74, "percent_on_the_guest": 1}, "lowest_empty_orbital": {"eV": 1.88, "percent_on_the_guest": 54}}, "0": {"nearest_atoms_Å": {"P": [2.44, 2.44, 2.44, 2.44]}, "guest_off_its_site_Å": 0.01, "largest_move_of_a_host_atom_Å": 0.09, "the_cell's_moment_μB": 1, "moment_on_the_guest_μB": 0.91, "highest_filled_orbital": {"eV": -0.42, "percent_on_the_guest": 38}, "lowest_empty_orbital": {"eV": 2.38, "percent_on_the_guest": 45}}, "-1": {"nearest_atoms_Å": {"P": [2.47, 2.47, 2.47, 2.47]}, "guest_off_its_site_Å": 0.01, "largest_move_of_a_host_atom_Å": 0.12, "the_cell's_moment_μB": 2, "moment_on_the_guest_μB": 1.6, "highest_filled_orbital": {"eV": 0.72, "percent_on_the_guest": 69}, "lowest_empty_orbital": {"eV": 2.71, "percent_on_the_guest": 4}}}}}, "structure": {"host": {"relaxed_in": "r²SCAN", "relaxed_by": "our DFT code", "cell": {"a": 5.459}, "sites": [["Ga", "3c", 0, 0.5, 0.5], ["Al", "1a", 0, 0, 0], ["P", "4e", 0.25, 0.25, 0.25]], "starting_structure": "an ordered model of a disordered alloy, made by putting other elements into a structure from the Materials Project or the Crystallography Open Database and relaxing it with the learned potential PET-OMat"}, "defect_in_r²SCAN": {"supercell_vectors_Å": [[-5.459, -5.459, 5.459], [-5.459, 5.459, 5.459], [-5.459, 0.0, -10.919]], "the_16_nearest_atoms_from_the_guest_by_charge_Å": {"+1": [["P", -1.37, -1.4, 1.37], ["P", 1.38, 1.37, 1.38], ["P", 1.36, -1.39, -1.38], ["P", -1.37, 1.37, -1.39], ["Ga", -2.74, 0.01, 2.74], ["Ga", -0.02, 2.74, 2.74], ["Ga", -2.75, 2.73, 0.01], ["Ga", 2.76, 2.73, -0.03], ["Ga", 2.75, -0.04, 2.74], ["Ga", 0.02, 2.74, -2.76], ["Ga", 2.75, 0.0, -2.75], ["Ga", 0.04, -2.76, 2.74], ["Ga", -2.74, -2.76, -0.03], ["Ga", -2.75, -0.04, -2.75], ["Ga", 2.75, -2.76, 0.02], ["Ga", -0.03, -2.76, -2.76]], "0": [["P", 1.4, 1.42, 1.39], ["P", -1.39, -1.44, 1.38], ["P", -1.39, 1.42, -1.4], ["P", 1.39, -1.44, -1.39], ["Ga", -2.73, -0.01, 2.72], ["Ga", 2.74, -0.02, 2.73], ["Ga", 2.73, -0.01, -2.73], ["Ga", -2.73, -0.02, -2.74], ["Ga", 0.0, 2.75, 2.74], ["Ga", 0.01, 2.75, -2.75], ["Ga", -2.75, 2.75, 0.0], ["Ga", 2.76, 2.75, -0.01], ["Ga", 0.01, -2.77, 2.74], ["Ga", -2.74, -2.77, -0.01], ["Ga", 0.0, -2.77, -2.75], ["Ga", 2.75, -2.77, 0.0]], "-1": [["P", 1.41, 1.41, 1.41], ["P", -1.41, 1.41, -1.41], ["P", 1.41, -1.42, -1.41], ["P", -1.4, -1.42, 1.41], ["Ga", -2.74, -0.02, 2.73], ["Ga", 2.74, 0.02, 2.74], ["Ga", 2.74, -0.02, -2.74], ["Ga", -2.74, 0.02, -2.74], ["Ga", -2.74, 2.74, -0.02], ["Ga", 0.02, 2.75, 2.73], ["Ga", -0.01, 2.74, -2.74], ["Ga", 2.74, 2.74, 0.01], ["Ga", -2.74, -2.75, 0.02], ["Ga", -0.01, -2.75, 2.74], ["Ga", 2.74, -2.75, -0.02], ["Ga", 0.02, -2.75, -2.75]]}}}, "notes": {"on all the methods": ["Charges from +1 to −3 were calculated, in a supercell of 48 atoms whose images lie 9.5 Å apart. There, at one mean-value k-point, away from Γ, VASP relaxed 31 defect structures with PBEsol, and then, with r²SCAN, the best at each charge that the defect held. A relaxation stops, often at its first step in the second functional, once it is predicted to gain under 4 meV more in the first or 8 meV in the second (16 after its first step), and that gain is counted. One that runs out of steps may have up to 50 meV left. The size correction (after Kumagai and Oba) uses a static permittivity of 10.9. Of the structures in PBEsol, 12 began from random distortions, at charges of +1, 0 and −1. Where PBEsol left other forms near the best there, the lowest few were relaxed in r²SCAN too. That stage found no clearly lower state that is counted.", "Only the nearest neighbours are listed, so longer bonds may be left out.", "Every value leaves out spin–orbit coupling, which in r²SCAN narrows the host's gap by 0.02 eV (1%).", "The host was relaxed with its symmetry kept. On a coarser k-mesh that both codes took, VASP's gap with the supercell's PAW files differs from our DFT code's in HSE06 by +0.000 eV (+0.0%), and in DD-RSH-CAM by +0.007 eV (+0.3%).", "DD-RSH-CAM's share of exact exchange comes from the electronic permittivity in r²SCAN, and wasn't made self-consistent. Fitted to the screening in the random-phase approximation on r²SCAN's bands, its inverse range is 1.25 Å⁻¹.", "The search can still miss a lower structure. In 91 settled defects of a random sample, twelve further random starting structures at each charge that they held lowered the least energy at some Fermi level by over 0.1 eV in 11, in r²SCAN's first supercell. The median of those falls was 0.4 eV (17% of the gap), and the largest 1.9 eV. Counting unstable charges too, 27 of 424 states fell by over 0.1 eV. This record's values include no such further random structures.", "To scale any error here, 0.1 eV is 4.4% of this crystal's gap in HSE06. The tests and other runs of ours that the methods' notes cite mostly used earlier builds of the programs."], "on r²SCAN": ["Aligned by the mean electrostatic potential, HSE06's valence-band top lies 0.26 eV below r²SCAN's, and its conduction-band bottom 0.14 eV above r²SCAN's, whose gap is 1.89 eV with the supercell's settings. Unless it is said below, a deep level stays put while those edges move, so its depth changes by that edge's shift.", "With r²SCAN, VASP also relaxed the states that are stable or nearly so in a larger supercell, of 96 atoms whose images lie 13.4 Å apart, and corrected them likewise. That changed their energies by −0.05 eV at +1, +0.01 eV at 0 and −0.03 eV at −1. The results include those changes, while the structures and the relaxation that follows a capture are the first cell's. Any other charge takes the change of the nearest one that was repeated. Counting from the valence-band top, the first cell alone gave (+1/0) at 0.92 eV; (0/−1) at 1.70 eV.", "At a charge of +1, it has 4 P at 2.38 Å, where Al had 4 P at 2.36 Å. At a charge of 0, with one unpaired electron and 83% of the atoms' spin on one Ti, it has 4 P at 2.43 Å, where Al had 4 P at 2.36 Å. At a charge of −1, with two unpaired electrons and 81% of the atoms' spin on one Ti, it has 4 P at 2.44 Å, where Al had 4 P at 2.36 Å.", "These energies put the crystal 3 meV per atom above its competing phases of other formulas, which is within the functional's error, so it is taken as level with them, which narrows the chemical potentials' range or fixes them.", "At a charge of +1 the defect can capture an electron from the conduction-band bottom, which frees 1.30 eV. Of that relaxation, 0.04 eV is the correction for the cell's size, mostly for the ions' polarisation beyond it. The motion and its forces are only those within the cell. By the forces that set off that motion, the phonons' mean energy is 38 meV, and so the Huang–Rhys factor is 3.5. That makes the band 0.17 eV wide at half its height in the cold, and 0.21 eV at 300 K. The two states' parabolas cross 2.5 eV up, which is the classical barrier to capture without light. Any error in HSE06's gap passes into these energies. Stiff modes rule the phonons' mean energy, so the Huang–Rhys factor is a lower bound. This isn't the light of a transition within Ti's own d or f shells, which wasn't calculated. In our tests of an earlier version of this method in GaN, emission peaks were 0.15 to 0.9 eV too low, or 4 to 26% of its gap.", "Where Ti has a partly filled d or f shell, its levels are less sure, since r²SCAN misplaces such a shell.", "With the Fermi level at the valence-band top, the formation energy is 9.61 eV at a charge of −3. By these runs that charge is never stable, and in a larger cell the defect may not keep it.", "At a charge of −2, where it isn't stable, the last carriers may be the band's own, which only so small a cell holds near the defect.", "The chemical potentials rest on energies at 0 K in r²SCAN, by our DFT code, of the elements, the host and any competing phases, each relaxed within its symmetry and searched for lower magnetic states in small cells. Those phases were picked from lists of known and predicted crystals by earlier calculations and learned potentials' estimates, so one may have been missed. Unmeasured cells that seem to be only the host with a little of the guest weren't counted.", "The formation energy depends only on the difference between the two chemical potentials, and other pairs may give the same."], "on HSE06": ["Our DFT code then relaxed the perfect cell and five of the defect's structures in HSE06, on the same lattice. The perfect cell's atoms hardly moved. The valence-band top and the gap of 2.29 eV are HSE06's by our DFT code for the crystal's own cell, whose atoms were relaxed likewise, but on a k-mesh and with its symmetry kept. That hardly changed the gap.", "At each structure's end our DFT code searched for a lower electronic state, with the net spin free. The atoms were held in that search, so it can miss a state that is lower only once they have moved. For the states that count it found none more than 0.03 eV lower.", "With r²SCAN, VASP also relaxed the states that are stable or nearly so in a larger supercell, of 96 atoms whose images lie 13.4 Å apart, and corrected them likewise. That changed their energies by −0.05 eV at +1, +0.01 eV at 0 and −0.03 eV at −1. HSE06 wasn't run in that cell, and its energies at those charges are given the same changes. Any other charge takes the change of the nearest one that was repeated.", "As the Fermi level rises through the gap, the defect's charge goes from +1 to 0, then −1. (+1/0) lies 0.71 eV above the valence-band top and 1.57 eV below the conduction-band bottom. (0/−1) lies 1.66 eV above the valence-band top and 0.63 eV below the conduction-band bottom.", "Counting from the valence-band top, the study from r²SCAN's energies, in the same gap, has (+1/0) at 0.99 eV; (0/−1) at 1.66 eV.", "At a charge of +1, it has 4 P at 2.38 Å, where Al had 4 P at 2.36 Å. At a charge of 0, with one unpaired electron and 87% of the atoms' spin on one Ti, it has 4 P at 2.43 Å, where Al had 4 P at 2.36 Å. At a charge of −1, with two unpaired electrons and 76% of the atoms' spin on one Ti, it has 4 P at 2.45 Å, where Al had 4 P at 2.36 Å.", "In HSE06 some of the charge is in a band at a charge of −2 and −3, so those are left out.", "The defect's own relaxation in HSE06 gained 0.00 eV at +1, 0.00 eV at 0 and 0.01 eV at −1.", "At a charge of +1 the defect can capture an electron from the conduction-band bottom, which frees 1.57 eV. The atoms then move, by 1.0 amu^½ Å in mass-weighted distance, and give 0.15 eV to phonons, so the emission peaks at 1.42 eV. Of that relaxation, 0.04 eV is the correction for the cell's size, mostly for the ions' polarisation beyond it. The motion and its forces are only those within the cell. By the forces that set off that motion, the phonons' mean energy is 40 meV, and so the Huang–Rhys factor is 3.9. That makes the band 0.18 eV wide at half its height in the cold, and 0.23 eV at 300 K. The two states' parabolas cross 3.3 eV up, which is the classical barrier to capture without light. Any error in HSE06's gap passes into these energies. Stiff modes rule the phonons' mean energy, so the Huang–Rhys factor is a lower bound. This isn't the light of a transition within Ti's own d or f shells, which wasn't calculated. This hybrid's light, as it's calculated here, wasn't checked against measurement.", "Where Ti has a partly filled d or f shell, its levels are less sure, since its starting structures and spins come from semilocal functionals, and a hybrid too can misplace such a shell."], "on DD-RSH-CAM": ["Our DFT code then relaxed the perfect cell and five of the defect's structures in DD-RSH-CAM, on the same lattice. The perfect cell's atoms moved by up to 0.01 Å, which gained 0.01 eV, and the defect's structures were given the same moves beforehand. The valence-band top and the gap of 2.38 eV are DD-RSH-CAM's by our DFT code for the crystal's own cell, whose atoms were relaxed likewise, but on a k-mesh and with its symmetry kept. That widened the gap by 0.01 eV. DD-RSH-CAM's share of exact exchange falls from 100% at short range to 11% at long range, which is the inverse of the crystal's electronic permittivity, and is half way between at 0.4 Å.", "At each structure's end our DFT code searched for a lower electronic state, with the net spin free. The atoms were held in that search, so it can miss a state that is lower only once they have moved. For the states that count it found none more than 0.03 eV lower.", "With r²SCAN, VASP also relaxed the states that are stable or nearly so in a larger supercell, of 96 atoms whose images lie 13.4 Å apart, and corrected them likewise. That changed their energies by −0.05 eV at +1, +0.01 eV at 0 and −0.03 eV at −1. DD-RSH-CAM wasn't run in that cell, and its energies at those charges are given the same changes. Any other charge takes the change of the nearest one that was repeated.", "As the Fermi level rises through the gap, the defect's charge goes from +1 to 0, then −1. (+1/0) lies 0.65 eV above the valence-band top and 1.72 eV below the conduction-band bottom. (0/−1) lies 1.70 eV above the valence-band top and 0.67 eV below the conduction-band bottom.", "Counting from the valence-band top, the study from r²SCAN's energies, in HSE06's gap of 2.3 eV, has (+1/0) at 0.99 eV; (0/−1) at 1.66 eV. That puts (+1/0) 1.30 eV and (0/−1) 0.63 eV below HSE06's conduction-band bottom.", "At a charge of +1, it has 4 P at 2.38 Å, where Al had 4 P at 2.35 Å. At a charge of 0, with one unpaired electron and 90% of the atoms' spin on one Ti, it has 4 P at 2.44 Å, where Al had 4 P at 2.35 Å. At a charge of −1, with two unpaired electrons and 80% of the atoms' spin on one Ti, it has 4 P at 2.47 Å, where Al had 4 P at 2.35 Å.", "In DD-RSH-CAM some of the charge is in a band at a charge of −2 and −3, so those are left out.", "The defect's own relaxation in DD-RSH-CAM gained 0.00 eV at +1, 0.01 eV at 0 and 0.03 eV at −1.", "At a charge of −1 the defect can capture a hole from the valence-band top, which frees 1.70 eV. The atoms then move, by 1.1 amu^½ Å in mass-weighted distance, and give 0.13 eV to phonons, so the emission peaks at 1.57 eV. Of that relaxation, 0.04 eV is the correction for the cell's size, mostly for the ions' polarisation beyond it. The motion and its forces are only those within the cell. By the forces that set off that motion, the phonons' mean energy is 36 meV, and so the Huang–Rhys factor is 3.5. That makes the band 0.16 eV wide at half its height in the cold, and 0.21 eV at 300 K. The two states' parabolas cross 4.8 eV up, which is the classical barrier to capture without light. Any error in DD-RSH-CAM's gap passes into these energies. Stiff modes rule the phonons' mean energy, so the Huang–Rhys factor is a lower bound. This isn't the light of a transition within Ti's own d or f shells, which wasn't calculated. This hybrid's light, as it's calculated here, wasn't checked against measurement.", "Where Ti has a partly filled d or f shell, its levels are less sure, since its starting structures and spins come from semilocal functionals, and a hybrid too can misplace such a shell."]}, "run_times": ["HSE06 single point, with a search for lower states, in our DFT code, 2 runs (48 atoms): 89 to 213 s each on 8 vCPUs (AMD EPYC, Intel Xeon).", "HSE06 relaxation, with a search for lower states, in our DFT code, 6 runs (48 atoms): 38 to 892 s each on 8 vCPUs (AMD EPYC, Intel Xeon).", "HSE06 band edges of the host in our DFT code, 2 runs (8 atoms): 6 to 7 s each on 16 vCPUs (AMD EPYC, Intel Xeon).", "HSE06 relaxation of the host's own cell in our DFT code (8 atoms): 9 s on 8 vCPUs (AMD EPYC).", "DD-RSH-CAM single point, with a search for lower states, in our DFT code, 2 runs (48 atoms): 272 to 308 s each on 8 vCPUs (AMD EPYC, Intel Xeon).", "DD-RSH-CAM relaxation, with a search for lower states, in our DFT code, 6 runs (48 atoms): 177 to 1,103 s each on 8 vCPUs (AMD EPYC, Intel Xeon).", "DD-RSH-CAM band edges of the host in our DFT code, 2 runs (8 atoms): 9 s each on 16 vCPUs (AMD EPYC).", "DD-RSH-CAM relaxation of the host's own cell in our DFT code (8 atoms): 35 s on 8 vCPUs (Intel Xeon).", "HSE06 single point of a reference in our DFT code, 2 runs (1 to 2 atoms): 9 to 21 s each on 8 vCPUs (AMD EPYC).", "r²SCAN single point, with a search for lower states, in our DFT code, 4 runs (48 atoms): 35 to 138 s each on 8 vCPUs (AMD EPYC, Intel Xeon).", "r²SCAN single point of a reference in our DFT code, 2 runs (1 to 2 atoms): 5 to 7 s each on 8 vCPUs (AMD EPYC, Intel Xeon).", "G₀W₀ of the host in our DFT code (8 atoms): 8 s on 16 vCPUs (AMD EPYC).", "G₀W₀ of a doped supercell in our DFT code (48 atoms): 39 s on 16 vCPUs (AMD EPYC)."]}